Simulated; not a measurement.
{"material": "amorphous SiO₂/largely crystalline HfO₂ with an oxide layer of 50% Pr and 50% Ti, at 3.6×10¹⁴ cations/cm²", "family": "thinner and thicker dipole layers between amorphous silica and largely crystalline hafnia", "design": {"dopant": "Pr", "codopant": "Ti", "share": 50, "cations": 4}, "added_cations_1e14_per_cm2": {"Pr": 1.81, "Ti": 1.81}, "method": "Learned potentials made this structure. NEP89 quenched the two films, and PET-MAD relaxed them, and then, with every mass set to 25 u, melted the middle of the stack at 5000 K, held it at 3200 K for 4.5 ps, cooled it to 1400 K in 9 ps and then to 100 K, and relaxed it. r²SCAN in our DFT code at 500 eV (PAW, Γ point, dipole correction) then relaxed it for up to 12 steps, towards 0.12 eV/Å. Atoms tagged 0 stayed where the potentials put them, and those tagged 2 moved as one body. The undoped stacks' and crystalline oxides' values were calculated beforehand in our DFT code, with the same PAW files. A threshold shift is the vacuum step of a blank, which is the same stack with a layer of HfO₂, less this stack's. The learned potential is poor for open 4f shells, so it melted La in place of Pr, and only the DFT relaxation tells the two apart. There Pr is trivalent, with its 4f electrons held in the core, so their levels are left out of the gap. The blank's layer has as many cations as this one. What HSE06 adds to the blank is taken from a blank with eight. No cell was tested for whether bonds still join the silica to the hafnia.", "check_against_measurements": "At this dose the method failed its check. With La, Al and Y, mean shifts from the blank were 0.165 V off, where predicting no shift gives 0.166, though the three came out in the measured order. From the stack with no layer, which wasn't the check's zero, they were 0.05 V off. The measured values were interpolated or scaled from other doses, and the other elements and quantities are unchecked at this one. No measured shift was compared for Pr. Measured with Ti alone, in other stacks: about +0.25 V for 1 nm of its oxide (Maeng et al., Applied Physics Letters 96, 082905, 2010).", "limits": "There is no silicon channel, gate metal or fixed charge, and the layer was put at the interface by hand. The potentials have no explicit long-range electrostatics. PET-MAD's energies favour large dipoles more than r²SCAN's do, so it probably exaggerates differences between layers. The slab's free faces can set its gap. The melt's height is fixed by an assumed volume for each oxide, which the added thickness mostly repeats.", "note": "This is one small glass. Its step scatters from glass to glass by 0.6 to 1.2 V, depending on the layer, so only the mean of many is a prediction. A state's shares are as our DFT code divides it among the atoms, and another division would give other shares.", "caution": "Some of these results are doubtful; see the notes after them.", "zero_of_the_shifts": "The blank only adds HfO₂ to HfO₂, which should shift nothing, yet its vacuum step lies 0.21 ± 0.05 V from that of the stack with no layer, for an unknown cause. So the zero of these shifts is unsure by about that much, and those from the blank were mostly more negative than the measured ones.", "threshold_shift_of_all_cells_V": {"mean": -0.266, "standard_error": 0.067, "cells": 128, "mean_from_the_stack_with_no_layer": -0.053}, "r2SCAN": {"vacuum_step_hafnia_less_silica_eV": -1.226, "slab_gap_eV": 3.357, "highest_filled_state_shares": {"O": 0.95, "Si": 0.0, "Hf": 0.05, "Ti": 0.0, "Pr": 0.0}, "lowest_empty_state_shares": {"O": 0.26, "Si": 0.0, "Hf": 0.08, "Ti": 0.66, "Pr": 0.0}, "threshold_shift_V": -0.643, "largest_force_left_eV_per_angstrom": 1.508, "dopants": {"Pr": {"effective_coordination_number": 4.32, "oxygen_bond_angstrom": 2.37, "share_of_its_oxygens_on_Si": 0.86, "share_of_its_oxygens_on_Hf": 0.0}, "Ti": {"effective_coordination_number": 4.66, "oxygen_bond_angstrom": 1.878, "share_of_its_oxygens_on_Si": 0.22, "share_of_its_oxygens_on_Hf": 0.67}}, "Si_O_Si_bridges": 41, "oxygens_on_one_Si": 14, "O_O_bonds": 0}, "structure_from_the_learned_potentials": {"cell_angstrom": [10.5, 10.5, 28.0], "elements": "O O O O Si O O Si Si Si O O Si O O O O Si Si O O O O O Si Si O Si O O O O O Si Si Si O Si Si Si Si O O O O O O Si O O O O O O O O O O Si Si Si O O Si O O Si O O O Si O O O Hf O O Hf O O O Hf O O Hf O Hf Hf O O O O Hf Hf Hf O O O Hf Hf O O O O O O O Hf Hf Hf Hf O O Hf Hf O O O O Hf O O Hf Hf O Hf O Hf O O O Hf O O O O O O Hf O O O O O O Ti O Pr O O O Ti O O Pr", "tags": "01001011111001110110111010011010100000000111001001101010000100000110111021211212122221222112111221122222221111111222111112112112121212122222121111111111111", "positions_angstrom": [[6.782, 2.084, 7.474], [10.094, 8.497, 12.015], [2.41, 1.189, 8.272], [6.141, 0.869, 5.235], [2.741, 8.548, 14.327], [6.708, 7.78, 6.503], [6.66, 8.466, 13.705], [10.466, 1.46, 11.33], [9.222, 6.078, 9.069], [7.082, 9.434, 12.437], [0.374, 9.129, 16.749], [4.824, 8.987, 5.356], [7.979, 6.825, 6.921], [5.116, 2.126, 11.955], [5.317, 4.66, 12.249], [9.922, 6.883, 10.286], [10.348, 5.186, 8.156], [2.398, 0.428, 9.687], [8.998, 7.432, 11.493], [9.706, 1.882, 7.877], [1.412, 1.242, 10.645], [7.66, 8.45, 11.243], [8.136, 5.128, 9.77], [5.014, 4.557, 7.672], [5.185, 0.824, 11.024], [10.426, 5.354, 6.541], [1.465, 5.712, 6.089], [0.242, 8.005, 15.61], [2.068, 9.378, 9.349], [2.702, 5.34, 8.367], [0.618, 3.257, 14.258], [10.083, 3.88, 5.984], [9.998, 2.937, 11.59], [9.359, 0.531, 8.711], [7.016, 2.098, 5.862], [4.957, 0.007, 5.963], [5.346, 5.989, 5.413], [6.513, 0.741, 8.331], [1.21, 9.049, 7.995], [5.143, 7.518, 6.023], [9.977, 2.309, 6.33], [4.784, 6.151, 9.817], [0.07, 0.556, 12.71], [0.827, 1.568, 17.181], [9.336, 6.486, 6.046], [7.905, 10.429, 8.35], [3.797, 0.362, 10.44], [2.366, 6.455, 7.24], [0.948, 1.643, 5.996], [5.713, 10.014, 11.815], [6.195, 1.2, 9.834], [7.331, 5.355, 7.11], [9.957, 6.705, 16.026], [8.602, 1.874, 5.522], [3.934, 3.721, 10.154], [1.222, 7.476, 7.785], [6.362, 3.542, 5.461], [3.753, 7.246, 6.886], [2.174, 0.802, 6.676], [4.255, 3.521, 11.772], [5.979, 4.816, 6.391], [10.334, 9.829, 8.27], [5.356, 10.391, 7.56], [4.13, 4.898, 8.988], [1.809, 9.721, 6.647], [3.279, 9.638, 15.422], [2.248, 3.224, 14.208], [3.577, 0.885, 5.855], [9.385, 0.773, 10.304], [2.923, 3.342, 12.698], [0.239, 9.508, 13.026], [8.545, 7.534, 8.241], [7.761, 5.709, 20.939], [9.517, 3.716, 16.797], [2.509, 6.828, 21.236], [2.498, 2.216, 19.059], [9.199, 0.864, 15.487], [9.511, 1.576, 21.237], [9.979, 9.982, 19.06], [7.759, 8.235, 20.747], [5.259, 9.344, 17.496], [4.259, 4.244, 22.336], [4.251, 2.988, 20.752], [6.01, 8.2, 22.698], [2.509, 1.579, 21.237], [9.692, 4.576, 19.174], [6.011, 6.826, 21.23], [4.259, 9.493, 22.334], [2.512, 5.394, 22.765], [7.94, 9.795, 17.352], [4.099, 7.217, 16.699], [0.756, 8.234, 20.749], [7.6, 7.638, 18.072], [5.286, 8.514, 15.501], [4.452, 2.984, 18.695], [6.013, 5.392, 22.759], [0.758, 2.985, 20.754], [6.081, 4.069, 18.894], [6.184, 0.633, 17.389], [6.01, 1.577, 21.235], [9.51, 2.949, 22.707], [2.507, 8.201, 22.705], [6.01, 0.141, 22.762], [2.511, 0.143, 22.763], [4.259, 0.462, 20.943], [7.759, 2.985, 20.751], [8.31, 3.349, 14.115], [7.923, 3.592, 18.637], [2.771, 5.625, 16.568], [9.462, 0.682, 17.602], [4.082, 8.154, 18.604], [4.082, 7.802, 13.86], [8.061, 10.462, 13.147], [0.759, 9.49, 22.334], [7.76, 9.489, 22.332], [9.51, 0.139, 22.764], [6.162, 10.438, 15.377], [2.779, 4.578, 14.952], [1.146, 4.963, 17.571], [8.012, 9.754, 15.067], [7.89, 5.653, 17.668], [7.76, 0.46, 20.945], [0.728, 3.169, 18.605], [2.645, 0.744, 16.654], [9.509, 8.198, 22.702], [0.82, 8.651, 18.726], [9.543, 2.055, 19.105], [7.761, 4.243, 22.332], [9.644, 7.25, 18.694], [9.509, 5.392, 22.761], [10.008, 8.903, 14.43], [0.76, 4.241, 22.338], [7.704, 1.951, 17.39], [6.009, 2.952, 22.703], [1.729, 7.493, 15.13], [0.76, 0.458, 20.944], [0.762, 5.707, 20.945], [2.508, 2.952, 22.709], [9.512, 6.826, 21.232], [4.251, 8.237, 20.749], [2.602, 9.661, 18.242], [4.259, 5.711, 20.944], [3.774, 4.461, 17.629], [2.39, 7.115, 19.014], [8.277, 6.275, 12.346], [9.555, 2.782, 15.103], [5.933, 7.233, 19.06], [8.045, 3.976, 11.796], [2.635, 1.859, 15.006], [1.826, 9.222, 13.198], [7.103, 7.869, 16.104], [9.756, 5.558, 17.535], [4.387, 1.605, 17.084], [5.831, 1.416, 19.18], [5.582, 6.809, 11.717]]}, "structure_after_r2SCAN": {"cell_angstrom": [10.5, 10.5, 28.0], "elements": "O O O O Si O O Si Si Si O O Si O O O O Si Si O O O O O Si Si O Si O O O O O Si Si Si O Si Si Si Si O O O O O O Si O O O O O O O O O O Si Si Si O O Si O O Si O O O Si O O O Hf O O Hf O O O Hf O O Hf O Hf Hf O O O O Hf Hf Hf O O O Hf Hf O O O O O O O Hf Hf Hf Hf O O Hf Hf O O O O Hf O O Hf Hf O Hf O Hf O O O Hf O O O O O O Hf O O O O O O Ti O Pr O O O Ti O O Pr", "tags": "01001011111001110110111010011010100000000111001001101010000100000110111021211212122221222112111221122222221111111222111112112112121212122222121111111111111", "positions_angstrom": [[6.782, 2.084, 7.474], [10.713, 8.331, 12.216], [2.41, 1.189, 8.272], [6.141, 0.869, 5.235], [3.432, 8.97, 14.411], [6.708, 7.78, 6.503], [7.32, 8.884, 13.84], [10.652, 1.432, 11.301], [9.311, 6.195, 9.107], [7.502, 9.73, 12.462], [1.037, 9.715, 16.844], [4.824, 8.987, 5.356], [7.979, 6.825, 6.921], [5.109, 2.066, 11.998], [5.891, 4.592, 11.984], [10.156, 7.049, 10.21], [10.348, 5.186, 8.156], [2.512, 0.414, 9.678], [9.454, 7.575, 11.567], [9.706, 1.882, 7.877], [1.606, 1.352, 10.602], [8.215, 8.71, 11.356], [8.15, 5.426, 9.944], [5.014, 4.557, 7.672], [5.293, 0.789, 11.048], [10.426, 5.354, 6.541], [1.465, 5.712, 6.089], [0.919, 8.531, 15.768], [2.087, 9.384, 9.345], [2.702, 5.34, 8.367], [1.129, 3.675, 14.338], [10.083, 3.88, 5.984], [10.139, 2.865, 11.684], [9.359, 0.531, 8.711], [7.016, 2.098, 5.862], [4.957, 0.007, 5.963], [5.346, 5.989, 5.413], [6.513, 0.741, 8.331], [1.21, 9.049, 7.995], [5.143, 7.518, 6.023], [9.977, 2.309, 6.33], [4.768, 6.209, 9.736], [0.433, 0.464, 12.598], [1.614, 2.068, 17.292], [9.336, 6.486, 6.046], [7.905, 10.429, 8.35], [3.932, 0.268, 10.413], [2.366, 6.455, 7.24], [0.948, 1.643, 5.996], [6.032, 10.038, 11.784], [6.22, 1.244, 9.819], [7.331, 5.355, 7.11], [10.649, 7.251, 16.241], [8.602, 1.874, 5.522], [4.082, 3.738, 10.154], [1.222, 7.476, 7.785], [6.362, 3.542, 5.461], [3.753, 7.246, 6.886], [2.174, 0.802, 6.676], [4.585, 3.616, 11.725], [5.979, 4.816, 6.391], [10.334, 9.829, 8.27], [5.356, 10.391, 7.56], [4.13, 4.898, 8.988], [1.809, 9.721, 6.647], [3.945, 10.178, 15.391], [2.76, 3.746, 14.289], [3.577, 0.885, 5.855], [9.54, 0.756, 10.299], [3.346, 3.845, 12.756], [0.865, 9.516, 13.021], [8.545, 7.534, 8.241], [8.586, 6.347, 21.029], [10.32, 4.274, 16.954], [3.334, 7.466, 21.325], [3.309, 2.829, 19.168], [9.901, 1.358, 15.504], [10.336, 2.215, 21.326], [10.788, 10.559, 19.181], [8.584, 8.873, 20.836], [5.943, 9.941, 17.532], [5.084, 4.883, 22.425], [5.076, 3.626, 20.842], [6.834, 8.839, 22.788], [3.334, 2.218, 21.327], [10.483, 5.1, 19.33], [6.836, 7.465, 21.32], [5.084, 10.132, 22.423], [3.337, 6.032, 22.855], [8.662, 10.347, 17.52], [4.859, 7.728, 16.83], [1.581, 8.873, 20.839], [8.418, 8.214, 18.147], [6.015, 8.995, 15.589], [5.253, 3.55, 18.748], [6.838, 6.031, 22.849], [1.582, 3.624, 20.844], [6.862, 4.659, 18.955], [6.965, 1.186, 17.449], [6.835, 2.215, 21.325], [10.335, 3.588, 22.797], [3.332, 8.84, 22.795], [6.834, 0.779, 22.852], [3.336, 0.781, 22.853], [5.084, 1.1, 21.033], [8.584, 3.623, 20.841], [8.795, 3.886, 14.379], [8.699, 4.138, 18.714], [3.518, 6.134, 16.634], [10.24, 1.179, 17.682], [4.883, 8.721, 18.682], [4.774, 8.19, 14.045], [8.362, 10.962, 13.04], [1.584, 10.128, 22.424], [8.585, 10.128, 22.422], [10.335, 0.778, 22.853], [6.887, 10.978, 15.453], [3.226, 5.136, 14.999], [1.971, 5.506, 17.745], [8.675, 10.324, 14.99], [8.702, 6.203, 17.831], [8.585, 1.098, 21.035], [1.516, 3.692, 18.698], [3.42, 1.272, 16.682], [10.334, 8.836, 22.791], [1.625, 9.234, 18.821], [10.319, 2.593, 19.181], [8.586, 4.881, 22.422], [10.462, 7.811, 18.868], [10.334, 6.03, 22.851], [10.652, 9.276, 14.512], [1.585, 4.88, 22.428], [8.506, 2.52, 17.385], [6.834, 3.591, 22.793], [2.418, 8.02, 15.337], [1.585, 1.097, 21.034], [1.587, 6.345, 21.035], [3.333, 3.59, 22.798], [10.337, 7.464, 21.322], [5.076, 8.875, 20.839], [3.361, 10.219, 18.276], [5.084, 6.349, 21.034], [4.62, 4.89, 17.471], [3.187, 7.711, 19.134], [8.668, 6.439, 12.379], [10.113, 3.31, 15.302], [6.755, 7.871, 19.14], [8.373, 4.128, 12.082], [3.298, 2.437, 15.083], [2.469, 9.392, 13.167], [7.853, 8.443, 16.206], [10.563, 6.112, 17.766], [5.145, 2.125, 17.166], [6.673, 2.033, 19.242], [6.364, 6.715, 11.227]]}, "notes_on_the_results": {"known_limit": "Where our DFT code holds a lanthanide's 4f shell in the core, it uses pslibrary's PAW files with an added f projector. That projector was set by agreement with VASP, so a repeat in VASP isn't wholly independent. "}, "run_times": ["melt and quench of 2 cells with the learned potential PET-MAD, 64 runs (155 atoms): 2,982 to 7,378 s each on 4 vCPUs (AMD EPYC, Intel Xeon).", "r²SCAN relaxation in our DFT code, 128 runs (155 atoms): 131 to 1,157 s each on 16 vCPUs (AMD EPYC, Intel Xeon).", "HSE06 single point in our DFT code, 4 runs (155 atoms): 582 to 663 s each on 16 vCPUs (AMD EPYC)."]}